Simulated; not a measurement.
{"formula": "Fe2CoSi", "space_group": "F-43m", "property": "relaxed structure and ground state", "method": {"name": "LDA", "program": "dft", "in_general": "The crystal is relaxed with density functional theory in a plane-wave PAW code, using LDA, the local density approximation, with spin. DFT starts from a learned potential's guess (PET-MAD or PET-OMat) where that lies near the starting structure, and from the starting structure too where the guess goes far. A few collinear magnetic orders are tried wherever a moment survives, and the relaxation keeps the starting symmetry unless such an order lowers it. All this is at 0 K, for perfectly ordered crystals, without zero-point energy, spin–orbit coupling, a Hubbard U or long-range dispersion forces.", "caveats": ["Its PAW files were made for PBE, and in tests two programs' LDA formation energies typically differed by 0.01 eV per atom, and by 0.02 in oxides."]}, "structure": {"cell": {"a": 5.475}, "sites": [["Fe", "4a", 0, 0, 0], ["Fe", "4c", 0.25, 0.25, 0.25], ["Co", "4b", 0.5, 0.5, 0.5], ["Si", "4d", 0.75, 0.75, 0.75]], "relaxed_in": "LDA", "starting_structure": "a calculated one from the Materials Project", "before_relaxation": {"space_group": "F-43m", "cell": {"a": 5.559}, "sites": [["Fe", "4a", 0, 0, 0], ["Fe", "4c", 0.25, 0.25, 0.25], ["Co", "4b", 0.5, 0.5, 0.5], ["Si", "4d", 0.75, 0.75, 0.75]]}}, "values": {"volume_Å3_per_atom": 10.26, "density_g_per_cm3": 8.04, "formation_energy_eV_per_atom": -0.351, "band_gap_eV": 0.0, "magnetic_order": "ferromagnetic", "net_spin_moment_μB_per_formula_unit": 4.69, "largest_atomic_spin_moment_μB": 2.48}, "notes_on_the_results": {"notes": ["Relaxed Fe₂CoSi: space group F-43m, 4 atoms in the primitive cell, 10.26 Å³ per atom, 8.04 g/cm³", "Neighbours: Fe1 has 4 Fe at 2.37 Å, 4 Si at 2.37 Å and 6 Co at 2.74 Å. Fe2 has 4 Fe at 2.37 Å, 4 Co at 2.37 Å and 6 Si at 2.74 Å. Co has 10 Fe (4 at 2.37 and 6 at 2.74 Å) and 4 Si at 2.37 Å. Si has 10 Fe (4 at 2.37 and 6 at 2.74 Å) and 4 Co at 2.37 Å. The shortest Co–Co distance is 3.87 Å and Si–Si 3.87 Å.", "Formation energy: −0.351 eV per atom, from hcp Fe (space group P6_3/mmc; LDA puts this form 160 meV per atom lower than bcc Fe), ferromagnetic hcp Co (space group P6_3/mmc) and Si (space group Fd-3m).", "Magnetism: ferromagnetic, with a net moment of 4.69 μB per formula unit (μ₀M = 1.333 T). The moments within atomic spheres, whose radii are about 0.4 of each atom's shortest bond and so grow with it, are Fe1 1.24, Fe2 2.48, Co 1.00 μB.", "This is the lowest state found from 17 collinear starts. On the structure relaxed from parallel spins, rougher runs with fewer k-points give the states these energies in meV per Fe or Co atom, by the share of pairs that are opposed: parallel, 0; 1/4 of Fe1–Fe2 at 2.37 Å, 1/3 of Co–Fe1 at 2.74 Å and half of Fe2–Fe2 at 3.87 Å (0.7 μB on Co), +96; 1/4 of Fe1–Fe2 at 2.37 Å, half of Co–Fe1 at 2.74 Å and half of Fe2–Fe2 at 3.87 Å (0.5 μB on Co), +111. With each relaxed and with the full k-points, the best other state of short period lies 108 meV per Fe or Co atom higher. An order that turns over less often, as with two layers up and two down, or unevenly, as with one spin in four, lies closer to parallel spins, at +96 meV per Fe or Co atom in the rougher runs, but isn't counted as the best other state. The list leaves out further states, from +121 up.", "Band gap (LDA): none, so it is a metal. The density of states at the Fermi level, averaged over about 0.1 eV, is 0.48 per eV per atom. Its spin polarisation is 38%, in favour of the majority spin."]}, "run_times": {"this_calculation": ["The learned potential PET-OMat, first guess at the structure, which DFT may not use (4 atoms): 11 s on 4 vCPUs (AMD EPYC).", "LDA single point, 12 runs: from 3 s (4 atoms, 9×9×9 k-mesh, light settings) to 30 s (8 atoms, 1,323 k-points, spin-polarised) on 4 vCPUs (AMD EPYC), summing to 2.0 min.", "LDA relaxation, 2 runs (4 atoms, spin-polarised, 5 steps): 11 s (1,024 k-points) and 14 s (17×17×17 k-mesh) on 4 vCPUs (AMD EPYC).", "LDA relaxation, 2 runs (8 atoms, 500 k-points, spin-polarised, 5 steps): 5 s each on 16 vCPUs (AMD EPYC).", "LDA single point, 9 runs (spin-polarised, light settings): from 3 s (4 atoms, 9×9×9 k-mesh) to 60 s (8 atoms, 512 k-points) on 4 vCPUs (AMD EPYC), summing to 4.2 min.", "LDA single point (16 atoms, 256 k-points, spin-polarised, light settings): 28 s on 16 vCPUs (AMD EPYC).", "LDA single point with band energies (4 atoms, 17×17×17 k-mesh, bands at 177 k-points, spin-polarised): 34 s on 4 vCPUs (AMD EPYC).", "Together these used 40 vCPU-minutes."]}}